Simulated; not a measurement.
{"formula": "Cu2CdGeSe4", "space_group": "Pmn2_1", "property": "spin–orbit splittings at the band edges", "method": {"name": "r²SCAN with spin–orbit coupling", "program": "dft", "known_error": "In our tests on 11 semiconductors with no atom heavier than tellurium, r²SCAN's split-off energies were typically 5% under the measured ones (in Carrier and Wei, arXiv:cond-mat/0403409), while its gaps are usually too narrow, and its spin splittings have had only one test against measurement (Sakano et al., arXiv:1205.3005)."}, "notes": ["The bands, and so the gap, were made self-consistent with spin–orbit coupling, with no atom moved.", "The remaining notes are on the crystal's structure and ground state.", "r²SCAN puts Cu's and Ag's filled d levels too high, so such a compound's gap is typically 0.6 to 1.1 eV too narrow, and can close."], "caution": "Some of these results are doubtful; see the notes after them.", "structure": {"cell": {"a": 8.102, "b": 6.891, "c": 6.62}, "sites": [["Cu", "4b", 0.2486, 0.1723, 0], ["Cd", "2a", 0, 0.3446, 0.4961], ["Ge", "2a", 0, 0.6745, 0.995], ["Se", "2a", 0, 0.3389, 0.8984], ["Se", "2a", 0, 0.7048, 0.3575], ["Se", "4b", 0.2336, 0.8463, 0.8627]], "relaxed_in": "r²SCAN", "starting_structure": "a calculated one from the Open Quantum Materials Database"}, "values": {"r²SCAN_gap_without_the_coupling_eV": 0.21, "r²SCAN_gap_with_the_coupling_eV": 0.18, "valence_top_at": "Γ", "conduction_bottom_at": "Γ", "valence_spin_splitting_meV": 0, "valence_spin_splitting_coefficient_α_eV_Å": 0.25, "conduction_spin_splitting_meV": 0, "conduction_spin_splitting_coefficient_α_eV_Å": 0.3}, "measured": ["Measured: band gap 1.2 eV (orthorhombic).", "Measured: band gap 1.2 eV (wurtz-stannite, 300 K, direct)."], "ground_state": {"method": "r²SCAN", "program": "dft", "energy_above_hull_meV_per_atom": 6, "magnetic_order": "none"}, "notes_on_the_results": {"notes": ["r²SCAN's gap with the coupling, 0.18 eV, is well under HSE06's with spin–orbit coupling, 0.87, which can make the spin splittings many times too large.", "Without the coupling, the valence edge at Γ has three levels within 118 meV. With it, the second pair of levels there lies 74 meV lower than the first, and the third 196 meV lower. The closest fit to one threefold level has a split-off energy of 137 meV. That doesn't count as a value, since without the coupling another level lies only 259 meV beyond them, and may be among those pairs.", "Without the coupling, the conduction edge isn't a threefold level that lies clear of the other bands, so it gets no split-off energy.", "Spins at the valence edge: the band's two branches lie within 1 meV of each other. Near Γ they part by 2αk, with a linear coefficient α of 0.25 eV Å along [1 0 0], 0.10 along [0 1 0], and next to nothing at right angles to both. The spins mix Rashba's pattern with Dresselhaus's. Their component along any one axis makes up at most 87% of their squared length, with each direction of k weighted by its splitting squared. Rashba's pattern makes up 83% of the spins' squared length, with the same weights.", "Spins at the conduction edge: the band's two branches lie within 1 meV of each other. Near Γ they part by 2αk, with a linear coefficient α of 0.30 eV Å along [1 0 0] and next to nothing across it. The spins keep mostly to one axis, along [0 1 0]. Their component along it makes up 100% of their squared length, with each direction of k weighted by its splitting squared. Rashba's pattern makes up 48% of the spins' squared length, with the same weights."]}, "run_times": {"this_property": ["r²SCAN+SOC single point with band energies (16 atoms, 48 k-points, with a search for the band edges over many further k-points): 2.4 min on 16 vCPUs (AMD EPYC)."]}}